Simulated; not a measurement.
{"formula": "NpNi4Hg", "space_group": "F-43m", "property": "orbital make-up of the electronic states", "method": {"name": "r²SCAN, with Löwdin's projections of the states", "program": "our DFT code", "known_error": "In our tests on 61 crystals, our DFT code and VASP agreed within 0.05 eV on a centre and 1 point on a share nine times in ten, but another choice of orbitals often changes a share by 10 to 60% of itself, and typically moves a centre by 0.1 eV, or by 0.3 for an early metal's d and 0.7 for a metal's p."}, "notes": ["Our DFT code projects the states on free atoms' orbitals, made orthogonal by Löwdin's method, and our own script averages over energy, so counts and shares are approximate.", "A shell's centre is the mean energy of the middle 80% of its filled states, over all its element's atoms, and its marks are the means around their 10% and 90% points. Its count includes its share of the bonds, so a formally empty shell has one too.", "Energies are from the Fermi level, and states are counted down to −12 eV, or −17 for Np 6d and Hg 5d. A shell may have gaps between its marks, so its centre is a mean and needn't be a level. Weight in a distant band can pull a mark far out, and the centre too.", "In reality the 5f states of Np are much changed by spin–orbit coupling and by correlation, which are left out, so their figures are only a rough guide.", "Densities of states are of both spins, and are converged to about 5%, except beside narrow peaks and in dips. Those at the Fermi level are averaged over about 0.1 eV, so beside a steep edge they take in its tail.", "The rest of the states lies in shells that aren't named, such as most elements' outer s, or in no orbital, as between the atoms. Most metals' empty p shells aren't projected on, so their neighbours' counts and shares take in part of that weight.", "The d shell of Np is wide enough to take in part of the neighbours' states, so its weight in the filled states and at the Fermi level can be too high.", "These states are calculated without spin–orbit coupling, which would split Hg 5d.", "The remaining notes are on the crystal's structure and ground state.", "A partly filled 5f shell has several states in r²SCAN, and a calculation can end in one that is up to 0.1 eV per atom above the lowest, with another gap and another ranking of the magnetic orders. In our tests, r²SCAN's volumes for metals with moments on uranium, plutonium or americium ran from 6% too small to 15% too large.", "The ground state's moments on neptunium are the spins alone, without the orbital moments that spin–orbit coupling brings. The real moments on neptunium, and their order, may be quite different, and in many such metals they vanish.", "DFT can miss strong correlation in the 5f bands of neptunium, so the real states at the Fermi level may be quite different.", "r²SCAN can give a metal moments that are too large, or that the real one lacks, and can choose the wrong order."], "values": {"filled_shells": {"Np 6d": {"electrons_per_atom": 3.4, "centre_eV": -3.28, "lower_mark_eV": -7.0, "upper_mark_eV": -1.2}, "Np 5f": {"electrons_per_atom": 4.0, "centre_eV": -1.33, "lower_mark_eV": -2.7, "upper_mark_eV": -0.6}, "Ni 3d": {"electrons_per_atom": 8.9, "centre_eV": -1.88, "lower_mark_eV": -3.3, "upper_mark_eV": -0.7}, "Hg 5d": {"electrons_per_atom": 9.8, "centre_eV": -8.16, "lower_mark_eV": -8.4, "upper_mark_eV": -7.4}}, "states_at_the_fermi_level_per_eV_per_atom": 0.46, "mean_states_per_eV_per_atom_in_ranges_from_the_fermi_level": {"−1.5 to 0 eV": 1.98, "−0.3 to 0 eV": 0.46, "0 to 0.3 eV": 0.73, "0 to 1.5 eV": 0.98}, "shares_at_the_fermi_level_percent": {"Ni 3d": 74, "Np 5f": 10, "Np 6d": 4, "the rest": 11}, "states_at_the_fermi_level_per_eV_per_atom_of_its_element": {"Np 6d": 0.12, "Np 5f": 0.29, "Ni 3d": 0.51, "Hg 5d": 0.009}}, "structure": {"cell": {"a": 7}, "sites": [["Np", "4a", 0, 0, 0], ["Ni", "16e", 0.6243, 0.6243, 0.6243], ["Hg", "4c", 0.25, 0.25, 0.25]], "relaxed_in": "r²SCAN", "starting_structure": "a calculated one from the Alexandria database"}, "ground_state": {"method": "r²SCAN", "program": "our DFT code", "energy_above_hull_meV_per_atom": 0, "magnetic_order": "antiferromagnetic"}, "notes_on_the_results": {"notes": ["Within 1.5 eV of the Fermi level the density of states, per eV and atom and averaged over about 0.1 eV, is highest (3.41) at −1.15 eV. It stays above half of that from −2.93 to −0.53 eV, which reaches beyond those 1.5 eV. Within 1.5 eV of the Fermi level it is lowest (0.42) at −0.10 eV."]}, "run_times": {"this_property": ["Our DFT code, r²SCAN single point with density of states (12 atoms, 9×9×9 k-mesh, 16×16×16 k-mesh for the density of states, spin-polarised): 94 s on 16 vCPUs (AMD EPYC)."]}}